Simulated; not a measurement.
{"formula": "Ce2ZrSe5", "space_group": "Pnma", "property": "electric field gradients and quadrupole couplings", "method": {"name": "r²SCAN", "program": "dft", "known_error": "In our tests on 74 crystals, none a known magnet or with a U, 83 quadrupole couplings lay typically 10% from the measured ones, but small ones can be far off, and in four salts with nearly degenerate d orbitals Fe's Mössbauer splittings were mostly 1.6 to 3 times too large."}, "notes": ["The gradients are for atoms at rest. Vzz is the tensor's principal value of largest size. A coupling is the size of eQVzz/h, for the isotope's tabulated quadrupole moment Q (Stone, IAEA, INDC(NDS)-0833, 2021). A site's number counts its element's sites in the structure's order.", "Spin–orbit coupling is left out, which can move the gradients at and beside Ce. In our tests it moved some heavy elements' by next to nothing, and Bi's in Bi₂Se₃ by over half.", "The gradients are those of the magnetic state, whose order, uneven filling of the orbitals or slight distortion can give a site a gradient or an asymmetry that the structure's symmetry forbids. Where it makes a site's atoms differ, the largest is given. An NQR line leaves out the hyperfine field of that order, which would split it.", "The remaining notes are on the crystal's structure and ground state.", "r²SCAN leaves the 4f electron of trivalent Ce at the Fermi level, which can make an insulator a metal. A partly filled 4f shell has several states in r²SCAN, and a calculation can end in one that is up to 0.1 eV per atom above the lowest.", "Beside the open 4f shell of trivalent Ce, Eu or Yb, the gap in r²SCAN usually opens at the 4f levels, and was 4 to 8 times too narrow in our tests on five oxides.", "r²SCAN can choose the wrong magnetic order, or give one to a crystal that really has none."], "caution": "Some of these results are doubtful; see the notes after them.", "structure": {"cell": {"a": 12.179, "b": 8.417, "c": 7.762}, "sites": [["Ce", "8d", 0.1763, 0.0011, 0.0364], ["Zr", "4c", 0.4919, 0.25, 0.0774], ["Se", "4c", 0.207, 0.25, 0.3231], ["Se", "4c", 0.3153, 0.25, 0.8457], ["Se", "4c", 0.4948, 0.25, 0.4463], ["Se", "8d", 0.0837, 0.0369, 0.6678]], "relaxed_in": "r²SCAN", "starting_structure": "a calculated one from the Materials Project"}, "values": {"sites": {"Ce": {"Vzz_1e21_V_per_m2": null}, "Zr": {"Vzz_1e21_V_per_m2": 4.75, "asymmetry": 0.95, "Vzz_axis": "at 66° to its shortest bond (to Se)", "isotope": "91Zr", "quadrupole_coupling_size_MHz": 20.2, "highest_NQR_line_MHz": 5.39}, "Se1": {"Vzz_1e21_V_per_m2": -3.56, "asymmetry": 0.64}, "Se2": {"Vzz_1e21_V_per_m2": 2.4, "asymmetry": 0.56}, "Se3": {"Vzz_1e21_V_per_m2": 3.09, "asymmetry": 0.82}, "Se4": {"Vzz_1e21_V_per_m2": 4.54, "asymmetry": 0.67}}}, "ground_state": {"method": "r²SCAN", "program": "dft", "energy_above_hull_meV_per_atom": 0, "magnetic_order": "ferromagnetic", "kind_of_order_is_decided_in_this_method": false}, "notes_on_the_results": {"notes": ["In 10²¹ V/m², Vzz comes out as +5.52 (asymmetry 0.06) at Ce. That isn't given as a value, since the f shell may be partly filled, and this calculation can't be relied on for which of its orbitals are filled.", "Where the asymmetry is near 1, Vzz's sign and axis say little.", "The remaining notes are on the crystal's structure and ground state.", "The magnetic order is undecided, since the lowest states are too close to rank with confidence.", "The gap depends on the order: in r²SCAN and on the same k-points, another state, with opposed spins and no net moment, has a gap that is 0.14 eV wider."]}, "run_times": {"this_property": ["r²SCAN single point with electric field gradients, stopped by an error (32 atoms, 64 k-points, spin-polarised): 12 min on 16 vCPUs (AMD EPYC).", "r²SCAN single point with electric field gradients, with its SCF unconverged (32 atoms, 64 k-points, spin-polarised): 20 min on 16 vCPUs (AMD EPYC).", "r²SCAN single point with electric field gradients (32 atoms, 64 k-points, spin-polarised): 23 min on 32 vCPUs (AMD EPYC).", "Together these used 21 vCPU-hours."]}}